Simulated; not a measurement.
{"property": "core-level binding energies and their shifts (XPS)", "surface": "bare wurtzite ZnO(10-10)", "species": "What this step leaves on the surface.", "step": "Dissociative adsorption, on bare wurtzite ZnO(10-10): GaMe₃ dissociates at its bond to Me", "equation": "GaMe₃ → GaMe₂* + Me*", "notation": "A star marks what is bound to the surface. Me is methyl.", "molecules": ["GaMe₃, trimethylgallium (TMGa)"], "structure_from": "r²SCAN+rVV10 in our DFT code relaxed it, after a search with a learned potential. In that functional the step's energy is -1.85 eV, where a negative one is downhill. That doesn't show that the step occurs, and the product may have lower forms.", "series": ["Core levels after a step on several surfaces: GaMe₃ dissociates at its bond to Me, changing the surface", "Core levels after a step on bare wurtzite ZnO(10-10): MMe₃ dissociates at its bond to Me, changing the central atom M"], "slab": "The slab was cut from the bulk crystal, with 4 bilayers, of which the lowest 2 are held. Its back is bare and relaxed. Here its cell has 64 Zn, 64 O, Ga, 3 C and 9 H in all, on 1.34 nm², which makes 0.75 of the added species per nm².", "definition": "A binding energy is the energy that takes one electron out of that atom's core shell, with the other electrons relaxed and the nuclei held, as in the main line of an X-ray photoelectron spectrum (XPS). It counts from the clean face's vacuum level, with the substrate's own lines held where they are on the clean face, as spectra are aligned in practice. A measured spectrum counts from the sample's Fermi level, and so lies several eV lower, so it's the distances between the lines here, the substrate's included, that compare with one. A shift is this line less the other, so that a positive one is a higher binding energy. Its initial-state part is the change in the depth of the shell's Kohn–Sham level without a hole, and its final-state part is the rest, which is negative where the hole is better screened. Satellites, multiplets and vibrations are left out.", "method": "Plane-wave PAW DFT in VASP 6.6.1, in r²SCAN, HSE06 and PBEsol, all on that one structure, with a cutoff of 450 eV, real-space projectors, Gaussian smearing of 0.05 eV, the Γ point, and the Coulomb kernel cut off across the vacuum. The PAW files are Zn, O, Ga_d, C and H. Each energy is the difference of two self-consistent total energies, with and without the hole (ΔSCF). The hole is spherical and has no spin, and the rest of the core is frozen. The runs have no spin. The electron leaves the slab. Our own classical correction turns the thin slab, with a hole in every cell, into a thick solid with one hole. It treats the hole as a charge in a layered dielectric (after Komsa and Pasquarello, Phys. Rev. Lett. 110, 095505, 2013), whose permittivity is the slab's own answer to a field in r²SCAN. With a hole the bands' fillings are held, with few or no empty bands, so VASP's warnings of too few bands and of their order are expected. The energy is minimised until a step gains under 3 meV, or for at most 16 steps (twice, if those still gain over 30), in PBEsol from the ground state's orbitals, and then in each other functional from the last one's. That aims at the state which grows out of the ground state, though where the hole pulls an empty level down, electrons can drift into it. Charges are Bader's, from critic2, and count the hole's own. They're only a rough guide to a shift, since a hole makes its atom's basin swell, and the border between two atoms of one element moves easily. So a species' gain of Bader electrons overstates what the hole draws from the slab, most of all where its atom is bonded to the surface. A bond here is a distance within about 0.4 Å of the sum of two covalent radii.", "scale": "The calculation gives only differences, so each functional is made to match one measured line of each element, which no shift depends on: Ga 2p3/2 at 1116.4 eV from the Fermi level in gallium (as given by the X-Ray Data Booklet), with HSE06 made to match r²SCAN on GaMe3 gas instead; C 1s at 290.84 eV in CH4 gas (as given by Wang and Chong, 2025); Zn 2p3/2 at 1021.8 eV from the Fermi level in zinc (as given by the X-Ray Data Booklet), with HSE06 made to match r²SCAN on ZnMe2 gas instead; O 1s at 539.9 eV in H2O gas (as given by Ozaki et al., 2016). ", "known_errors": "Our lab check was on OH, water and small molecules on oxides, half of them on TiO₂. r²SCAN missed 14 measured shifts between two lines of one element in one sample by 0.30 eV on average, or 11% of their mean size (HSE06 by 0.31 eV and PBEsol by 0.29 eV), and by 1.1 at most, and had the right sign in 14 of the 14 of 0.2 eV or more. It missed 4 distances between lines of unlike elements by 0.34 eV on average, or 0.16% (HSE06 by 0.26 eV and PBEsol by 0.53 eV), and by 0.5 at most. That met our own marks. It had no case like this one, with such a species on this sort of substrate, so these values' errors may be larger. The scale of Ga and Zn is set in a metallic crystal, and carries over to other materials less well. On such scales r²SCAN's binding energies of gases were off from measurements by -0.1 to +0.1 eV for Sn, -1.2 to -0.3 eV for Ti, -1.1 to -0.3 eV for Cr, +0.3 to +0.4 eV for Fe and +0.2 to +0.9 eV for Co (at most 0.3%), and no other element was tested. A distance between such a line and another element's has that error too, and shifts between like compounds should be surer. On the molecules by which we chose the PAW files, r²SCAN's shifts differed on average from those of all-electron PySCF, whose whole core relaxes, by 0.04 eV for Ga (2%; 4 molecules; 0.29 eV in the final-state part alone), 0.05 eV for C (1%; 10 molecules; 0.03 eV in the final-state part alone), 0.14 eV for Zn (6%; 3 molecules; 0.29 eV in the final-state part alone) and 0.03 eV for O (2%; 8 molecules; 0.05 eV in the final-state part alone). In tests on a few insulators and semiconductors, a line moved by 0.03 eV on average and 0.16 at most with the holes twice as far apart, at the same coverage (21 holes, in PBEsol); by 0.03 eV on average and 0.10 at most with a thicker slab (9 holes, in PBEsol); by 0.01 eV on average and 0.08 at most with a finer k-mesh (15 holes, in PBEsol); by 0.03 eV on average and 0.13 at most with a cutoff of 600 eV and exact projectors (9 holes, in r²SCAN). Between our thin slabs of one compound, the distance of the substrate's own lines from each other varies by up to about 0.4 eV (0.7 in SrTiO₃). No shift of a surface species from a free molecule was checked against measurements, and such a one also has the error of the face's vacuum level. The lines are for this coverage, and include the field of the species in the other cells. In three PBEsol tests outside metals, a quarter of the coverage moved a line by 0.14 to 0.37 eV, or 14 to 27% of the species' change to the vacuum level. A line also depends on its structure: bonds 0.02 Å shorter moved one molecule's Hf 4f by 0.22 eV.", "substrate": {"about": "Its own lines are of a hole on one atom near the clean slab's middle, which is only 5 Å under its outermost atoms, moved by their initial-state shifts to the mean of that element's atoms there.", "binding_energy_eV": {"Zn 2p3/2": {"r²SCAN": 1026.1, "HSE06": 1026.16, "PBEsol": 1026.03}, "O 1s": {"r²SCAN": 535.47, "HSE06": 535.37, "PBEsol": 535.62}}, "electronic_permittivity_in_the_slab's_middle_in_r²SCAN": 4.7, "change_of_the_vacuum_level_from_the_clean_face's_in_r²SCAN_eV": -0.09}, "lines": [{"line": "Ga 2p3/2", "atom": "Ga1", "which_is": "Ga in C2H6Ga, bonded to 2 C, and to 2 O of the surface", "atoms_like_it_with_itself": 1, "bond_lengths_ang": {"C": [1.97, 1.97], "surface O": [1.98, 2.03]}, "height_over_the_clean_face's_outermost_heavy_atom_ang": 1.5, "binding_energy_eV": {"r²SCAN": 1122.31, "HSE06": 1122.33, "PBEsol": 1122.16}, "shifts": [{"from": "free GaMe3's Ga bonded to 3 C", "eV": {"r²SCAN": -0.85, "HSE06": -0.83, "PBEsol": -0.91}, "initial-state_part_in_r²SCAN_eV": 0.39, "final-state_part_in_r²SCAN_eV": -1.24}], "in_r²SCAN": {"bader_charge_without_and_with_the_hole_e": [1.48, 1.78], "species'_gain_of_bader_electrons_with_the_hole": 0.28, "correction_for_the_hole's_images_already_included_eV": 2.61}}, {"line": "C 1s", "atom": "C2", "which_is": "C in CH3, bonded to 3 H, and to Zn of the surface", "atoms_like_it_with_itself": 1, "bond_lengths_ang": {"H": [1.09, 1.09, 1.1], "surface Zn": [1.97]}, "height_over_the_clean_face's_outermost_heavy_atom_ang": 2.0, "binding_energy_eV": {"r²SCAN": 287.73, "HSE06": 287.67, "PBEsol": 287.89}, "shifts": [{"from": "free GaMe3's C bonded to 3 H and Ga", "eV": {"r²SCAN": -1.84, "HSE06": -1.93, "PBEsol": -1.78}, "initial-state_part_in_r²SCAN_eV": -0.3, "final-state_part_in_r²SCAN_eV": -1.54}], "in_r²SCAN": {"bader_charge_without_and_with_the_hole_e": [-0.23, -1.15], "species'_gain_of_bader_electrons_with_the_hole": 0.4, "correction_for_the_hole's_images_already_included_eV": 2.68}}, {"line": "C 1s", "atom": "C3", "which_is": "C in C2H6Ga, bonded to 3 H and Ga", "atoms_like_it_with_itself": 2, "bond_lengths_ang": {"H": [1.09, 1.09, 1.1], "Ga": [1.97]}, "height_over_the_clean_face's_outermost_heavy_atom_ang": 2.5, "binding_energy_eV": {"r²SCAN": 288.91, "HSE06": 288.92, "PBEsol": 288.96}, "shifts": [{"from": "free GaMe3's C bonded to 3 H and Ga", "eV": {"r²SCAN": -0.67, "HSE06": -0.67, "PBEsol": -0.72}, "initial-state_part_in_r²SCAN_eV": 0.68, "final-state_part_in_r²SCAN_eV": -1.35}], "in_r²SCAN": {"bader_charge_without_and_with_the_hole_e": [-0.38, -1.24], "species'_gain_of_bader_electrons_with_the_hole": 0.18, "range_of_the_like_atoms'_initial-state_shifts_from_this_one_eV": [0.0, 0.28], "correction_for_the_hole's_images_already_included_eV": 2.75}}, {"line": "Zn 2p3/2", "atom": "Zn4", "which_is": "surface Zn bonded to 3 O, and to C of the species", "atoms_like_it_with_itself": 1, "bond_lengths_ang": {"O": [2.04, 2.06, 2.09], "species C": [1.97]}, "height_over_the_clean_face's_outermost_heavy_atom_ang": 0.3, "binding_energy_eV": {"r²SCAN": 1025.86, "HSE06": 1025.83, "PBEsol": 1025.84}, "shifts": [{"from": "the substrate's own line", "eV": {"r²SCAN": -0.24, "HSE06": -0.33, "PBEsol": -0.19}, "initial-state_part_in_r²SCAN_eV": -0.03, "final-state_part_in_r²SCAN_eV": -0.21}], "in_r²SCAN": {"bader_charge_without_and_with_the_hole_e": [1.08, 1.66], "correction_for_the_hole's_images_already_included_eV": 2.48}}, {"line": "O 1s", "atom": "O5", "which_is": "surface O bonded to 3 Zn, and to Ga of the species", "atoms_like_it_with_itself": 2, "bond_lengths_ang": {"Zn": [1.96, 2.0, 2.09], "species Ga": [1.98]}, "height_over_the_clean_face's_outermost_heavy_atom_ang": 0.1, "binding_energy_eV": {"r²SCAN": 535.26, "HSE06": 535.16, "PBEsol": 535.43}, "shifts": [{"from": "the substrate's own line", "eV": {"r²SCAN": -0.21, "HSE06": -0.21, "PBEsol": -0.19}, "initial-state_part_in_r²SCAN_eV": -0.26, "final-state_part_in_r²SCAN_eV": 0.05}], "in_r²SCAN": {"bader_charge_without_and_with_the_hole_e": [-1.29, -0.81], "range_of_the_like_atoms'_initial-state_shifts_from_this_one_eV": [0.0, 0.27], "correction_for_the_hole's_images_already_included_eV": 2.45}}], "agreement_of_the_functionals": {"shifts_whose_sign_they_agree_on": 5, "shifts_whose_sign_they_disagree_on": 0, "their_mean_span": "0.09 eV, or 11% of the shifts' mean size"}, "clean_face's_top_atoms'_binding_energies_in_r²SCAN_eV": ["O bonded to 3 Zn, 0.0 Å deep: 534.74", "Zn bonded to 3 O, 0.3 Å deep: 1026.92", "Zn bonded to 4 O, 0.8 Å deep: 1025.75", "O bonded to 4 Zn, 1.0 Å deep: 535.83"], "structure": {"about": "In Å, with z along the outward normal. The atoms with lines are numbered, and the rest of the species and the slab's nearest atoms follow.", "cell_ang": [[12.903, 0.0, 0.0], [0.0, 10.392, 0.0], [0.0, 0.0, 23.0]], "atoms": ["Ga1 0.00 0.00 0.00", "C2 2.45 -2.88 0.57", "C3 -0.55 -1.57 1.04", "Zn4 1.76 -2.30 -1.18", "O5 1.43 -0.24 -1.34", "H -1.54 -1.36 1.45", "H 0.13 -1.78 1.88", "H -0.61 -2.52 0.48", "H 1.75 -3.58 1.05", "H 2.61 -2.03 1.24", "H 3.40 -3.42 0.46", "C 0.11 1.83 0.71", "H -0.74 2.46 0.42", "H 0.12 1.82 1.80", "H 1.03 2.35 0.40", "Zn 0.12 0.43 -2.64", "Zn 3.17 0.31 -2.17", "O -1.40 -0.14 -1.46", "O 0.17 -2.76 -2.37", "O 3.27 -2.80 -2.48", "Zn 1.66 3.17 -1.81", "Zn -1.47 -2.03 -1.78", "Zn -1.51 3.23 -1.82", "Zn 4.85 -2.05 -1.77", "Zn 3.28 5.65 -2.27", "O 0.06 2.37 -2.52", "Zn 0.10 5.67 -2.28", "O 1.68 4.97 -1.48", "O 4.89 4.96 -1.49", "O 3.25 2.28 -2.39", "O -1.53 5.04 -1.48", "O 0.06 -0.28 -4.39", "O 3.25 -0.21 -4.16", "O 4.85 -0.22 -1.44", "Zn 3.27 -2.18 -4.32", "Zn 0.12 -2.26 -4.29"]}, "run_times": ["the ground state of a slab in VASP, in PBEsol and then r²SCAN and then HSE06, with its answer to a field (141 atoms): 4,230 s on 16 vCPUs (Intel Xeon).", "a core hole of a slab in VASP, in PBEsol and then r²SCAN and then HSE06, 5 runs (141 atoms): 1,780 to 2,790 s each on 16 vCPUs (AMD EPYC, Intel Xeon)."]}